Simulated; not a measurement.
{"formula": "SrAgSF", "space_group": "P4/nmm", "property": "refractive index and optical absorption", "method": {"name": "r²SCAN by independent particles, moved to HSE06's gap, without excitons, local fields, phonons or spin–orbit coupling", "program": "dft", "known_error": "In our tests on 54 crystals with direct gaps over 1.2 eV, it missed the refractive index measured below the gap by 3% on average, while Abbe numbers were about a quarter too high, and absorption near the edge was often only half the measured."}, "notes": ["The onsets share the error of HSE06's gap. In our tests on 80 compounds of Cu or Ag, HSE06 missed the measured gap by 0.35 eV on average, and was usually too narrow.", "The remaining notes are on the crystal's structure and ground state.", "r²SCAN puts Cu's and Ag's filled d levels too high, so such a compound's gap is typically 0.6 to 1.1 eV too narrow, and can close."], "structure": {"origin_choice": 2, "cell": {"a": 4.065, "c": 9.12}, "sites": [["Ag", "2a", 0.75, 0.25, 0], ["Sr", "2c", 0.25, 0.25, 0.345], ["S", "2c", 0.25, 0.25, 0.8066], ["F", "2b", 0.75, 0.25, 0.5]], "relaxed_in": "r²SCAN", "starting_structure": "a calculated one from the Materials Project"}, "values": {"refractive_index_at_long_wavelengths": 2.2, "electronic_permittivity": 4.83, "refractive_index_at_589_nm": 2.34, "refractive_index_at_589_nm_by_polarisation": {"across c": 2.35, "along c": 2.3}, "birefringence_at_long_wavelengths": 0.006, "birefringence_at_589_nm": 0.05, "abbe_number": null, "onset_of_direct_absorption_at_1_per_μm_eV": 2.35, "onset_above_band_gap_eV": 0.03, "onset_of_direct_absorption_at_10_per_μm_eV": 3.91, "direct_absorption_at_589_nm_per_μm": 0, "efficiency_of_an_ideal_solar_cell_0.5_μm_thick_by_direct_absorption_percent": 14.9}, "ground_state": {"method": "r²SCAN", "program": "dft", "energy_above_hull_meV_per_atom": 0, "magnetic_order": "none"}, "notes_on_the_results": {"notes": ["Every transition is moved up by 0.62 eV, which makes the least direct gap 2.32 eV, as in HSE06. That is also its band gap.", "The transition across r²SCAN's least direct gap, at Γ, is allowed: its Kane energy 2|p|²/m is 1.7 eV, as a mean over polarisations (2.6 across c and 0.00 along c). That is summed over the 2 transitions within about 0.03 eV of the lowest.", "Some polarisation reaches 1 per μm at 2.33 eV, and at 3.26 eV all of them do, a spread of 0.93 eV. By axis, it is first reached at 2.33 eV across c and 3.26 eV along c.", "Up to 9 eV, the mean ε₂, smoothed, has peaks of 7.1 at 6.1 eV, 7.7 at 6.8 eV and 7.4 at 7.9 eV.", "The mean index rises by 0.1309 from 656 to 486 nm, for an Abbe number of 10.2, which doesn't count, since the crystal absorbs at or near those wavelengths.", "Sunlight (AM1.5G) offers 8.7 mA/cm² above the band gap of 2.32 eV, of which a film 500 nm thick on a mirror, with no reflection at its front, absorbs 8.0. With only the radiative loss of a perfect absorber with that gap, a film's efficiency would be 14.9%."]}, "run_times": {"this_property": ["HSE06 single point (8 atoms, 64 k-points): 15 s on 16 vCPUs (AMD EPYC).", "r²SCAN single point with independent-particle optics, 2 runs (8 atoms, 100 k-points): 4 s (1 k-point for the optics, 24 empty bands) and 44 s (41 empty bands) on 4 vCPUs (AMD EPYC).", "Together these used 7.2 vCPU-minutes."]}}